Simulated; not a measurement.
{"formula": "La3MnWO6S3", "space_group": "P6_3/m", "property": "lattice thermal conductivity", "of": {"temperature_K": 300}, "method": {"name": "harmonic phonons by finite displacements in r²SCAN", "program": "Our DFT code for the forces and phonopy 4.13 for the interpolation, with our own scripts for the force constants and sums", "known_error": "In our tests of r²SCAN, 11 of 136 crystals with a measured structure had an imaginary mode, and in 7 crystals whose lowest mode was at 20i to 73i cm⁻¹, VASP's lay within 9 cm⁻¹ of it."}, "notes": ["Its magnetic state has less symmetry than its space group, as has any distortion that comes with it, which can split modes, and where it makes two kinds of one named point, the softer is listed.", "The values leave out spin–orbit coupling.", "The remaining notes are on the crystal's structure and ground state.", "r²SCAN can choose the wrong magnetic order, or give one to a crystal that really has none."], "caution": "Some of these results are doubtful; see the notes after them.", "values": {"conductivity_W_per_m_K": null}, "structure": {"cell": {"a": 9.466, "c": 5.554}, "sites": [["La", "6h", 0.4081, 0.0888, 0.25], ["Mn", "2b", 0, 0, 0], ["W", "2c", "1/3", "2/3", 0.25], ["O", "12i", 0.1631, 0.5288, 0.0267], ["S", "6h", 0.0447, 0.8179, 0.25]], "relaxed_in": "r²SCAN", "starting_structure": "a calculated one from the Alexandria database"}, "ground_state": {"method": "r²SCAN", "program": "our DFT code", "energy_above_hull_meV_per_atom": 0, "magnetic_order": "antiferromagnetic"}, "notes_on_the_results": {"notes": ["No conductivity was calculated, since the Boltzmann equation needs every phonon to be real.", "There are imaginary modes at 8 of the 8 wavevectors that were calculated. The lowest calculated mode is 132i cm⁻¹ at M. It has 95% of its kinetic energy on S, and moves the atoms mostly along c. S moves furthest. So the crystal would distort at 0 K, unless zero-point motion prevents it. Heat can make such a structure stable, which harmonic phonons can't show.", "The remaining notes are on the crystal's structure and ground state.", "Without a U, the gap in r²SCAN of a compound with moments on an open d shell can be several times too narrow."]}, "run_times": {"this_property": ["Our DFT code, r²SCAN single point, 141 runs (56 atoms, 96 k-points, spin-polarised): 2.3 to 5.4 min each on 16 vCPUs (AMD EPYC), summing to 9.2 h.", "Our DFT code, r²SCAN single point, 273 runs (112 atoms, 48 k-points, spin-polarised): 4.0 to 11 min each on 32 vCPUs (AMD EPYC), summing to 26 h.", "Our DFT code, PBEsol+U single point, 8 runs (56 atoms, spin-polarised): from 28 s (16 k-points) to 80 s (48 k-points) on 16 vCPUs (AMD EPYC), summing to 6.7 min.", "Our DFT code, PBEsol+U search for the lowest filling of the orbitals (56 atoms, 4 k-points, spin-polarised, light settings): 4.5 min on 4 vCPUs (AMD EPYC).", "Our DFT code, PBEsol+U relaxation (56 atoms, 24 k-points, spin-polarised, 6 steps): 93 s on 16 vCPUs (AMD EPYC).", "Our DFT code, PBEsol+U single point with band energies, 3 runs (56 atoms, 48 k-points, spin-polarised): from 2.3 min (bands at 17 k-points) to 4.1 min (bands at 75 k-points) on 16 vCPUs (AMD EPYC), summing to 9.6 min.", "phonopy, phonon spectrum and thermal properties from given force constants (28 atoms): 3 s on 4 vCPUs (AMD EPYC).", "phonopy, phonon density of states from given force constants (28 atoms): 2 s on 4 vCPUs (AMD EPYC).", "Together these used 996 vCPU-hours."]}}